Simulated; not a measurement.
{"formula": "ZrCo2Al5", "space_group": "I4/mmm", "property": "electric field gradients and quadrupole couplings", "method": {"name": "r²SCAN", "program": "dft", "known_error": "In our tests on 74 crystals, none a known magnet or with a U, 83 quadrupole couplings lay typically 10% from the measured ones, but small ones can be far off, and in four salts with nearly degenerate d orbitals Fe's Mössbauer splittings were mostly 1.6 to 3 times too large."}, "notes": ["The gradients are for atoms at rest. Vzz is the tensor's principal value of largest size. A coupling is the size of eQVzz/h, for the isotope's tabulated quadrupole moment Q (Stone, IAEA, INDC(NDS)-0833, 2021). A site's number counts its element's sites in the structure's order.", "The gradients are those of the magnetic state, whose order, uneven filling of the orbitals or slight distortion can give a site a gradient or an asymmetry that the structure's symmetry forbids. Where it makes a site's atoms differ, the largest is given. An NQR line leaves out the hyperfine field of that order, which would split it.", "The remaining notes are on the crystal's structure and ground state.", "r²SCAN puts the magnetic metals Cr, Fe and Co too low in energy beside many of their compounds, so one that has been made can seem unstable, most of all where that element is among its competing phases."], "caution": "Some of these results are doubtful; see the notes after them.", "values": {"sites": {"Zr": {"Vzz_1e21_V_per_m2": 0.69, "asymmetry": 0.0, "isotope": "91Zr", "quadrupole_coupling_size_MHz": 2.92, "highest_NQR_line_MHz": 0.876}, "Co": {"Vzz_1e21_V_per_m2": -2.84, "asymmetry": 0.0, "isotope": "59Co", "quadrupole_coupling_size_MHz": 28.8, "highest_NQR_line_MHz": 6.18}, "Al1": {"Vzz_1e21_V_per_m2": 3.38, "asymmetry": 0.0, "Vzz_axis": "along c", "isotope": "27Al", "quadrupole_coupling_size_MHz": 12.0, "highest_NQR_line_MHz": 3.6}, "Al2": {"Vzz_1e21_V_per_m2": 1.66, "asymmetry": 0.47, "Vzz_axis": "at right angles to c", "isotope": "27Al", "quadrupole_coupling_size_MHz": 5.9, "highest_NQR_line_MHz": 1.7}}}, "structure": {"cell": {"a": 3.959, "c": 14.611}, "sites": [["Zr", "2a", 0, 0, 0], ["Co", "4e", 0, 0, 0.2408], ["Al", "2b", 0, 0, 0.5], ["Al", "8g", 0, 0.5, 0.1509]], "relaxed_in": "r²SCAN", "starting_structure": "a calculated one, made by putting other elements into a structure from the Materials Project or the Crystallography Open Database and relaxing it with the learned potential PET-OMat"}, "ground_state": {"method": "r²SCAN", "program": "dft", "energy_above_hull_meV_per_atom": 14, "magnetic_order": "ferromagnetic", "kind_of_order_is_decided_in_this_method": false}, "notes_on_the_results": {"notes": ["By Löwdin's projections, Al1's p orbital along the axis of Vzz holds 0.58 electrons, and the two across it 0.77 each on average; Al2's p orbital along the axis of Vzz holds 0.71 electrons, and the two across it 0.79 each on average. These counts move charge from anions to cations, so they compare only between sites with like neighbours, and to about 0.03 electron. In our tests an imbalance of under 0.2 electron followed the gradient poorly.", "At Zr and Co, a coarser mesh of k-points may change the gradient by up to a quarter, or by 0.04 × 10²¹ V/m² where it is small.", "The remaining notes are on the crystal's structure and ground state.", "The magnetic order is undecided, since the lowest states are too close to rank with confidence. DFT often gives a metal weak moments that the real one lacks, so this one's may not be real."]}, "run_times": {"this_property": ["r²SCAN single point with electric field gradients, 2 runs (8 atoms, spin-polarised): 26 s (1,728 k-points) and 37 s (3,456 k-points) on 16 vCPUs (AMD EPYC).", "r²SCAN single point (8 atoms, 784 k-points, spin-polarised): 22 s on 4 vCPUs (AMD EPYC).", "Together these used 18 vCPU-minutes."]}}